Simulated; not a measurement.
{"formula": "Na6NiCl8", "space_group": "Fm-3m", "property": "relaxed structure and formation energy", "method": {"name": "r²SCAN+U (U = 2.4 eV on Ni)", "program": "dft", "known_error": "On oxides and halides with a U in our tests, it missed measured formation enthalpies by 0.03 eV per atom and volumes by 1% on average. Its competing phases and elements may have used any of our builds. Put on one zero, their energies agreed within 0.13 meV per atom in nine of ten, but about one magnetic run in fifty ended in another state."}, "notes": ["A learned potential took the relaxation's first steps, and DFT finished it. No distortion of lower symmetry was looked for, except any that an order of spins or orbitals brings, so the crystal may be unstable against one.", "The hull is built from a list of measured and predicted phases of these elements, in the same method. Most of those were relaxed by a learned potential and then loosely by DFT, which in a few left the potential's cell as it was.", "The energies of the metals with a U, and of O₂, F₂ and Cl₂, each have a shift that is fitted to measured formation enthalpies.", "A label such as Cl1 counts that element's sites, in the structure's order.", "The formation energy is relative to bcc Na, Ni's fitted energy and Cl₂'s fitted energy.", "Our list of phases has no other structure of this formula, so none was compared.", "Its gap is called direct or indirect in the zone of the magnetic cell, which is twice as large as the crystal's primitive cell and folds its bands.", "In our tests on five chlorides and bromides, the gap in r²SCAN with a U was up to 1.5 eV too narrow.", "r²SCAN+U can choose the wrong magnetic order, or give one to a crystal that really has none."], "values": {"formation_energy_eV_per_atom": -1.872, "energy_above_hull_meV_per_atom": 6, "band_gap_eV": 3.59, "gap_is_direct": false, "least_direct_gap_eV": 3.65, "density_g_per_cm3": 2.33, "volume_Å3_per_atom": 22.81, "magnetic_order": "antiferromagnetic", "kind_of_order_is_decided_in_this_method": true, "net_moment_μB_per_formula_unit": 0.0, "dimensions_of_bonding": 3, "is_polar": false, "nearest_neighbours_Å": {"Ni–Cl": 2.46, "Na–Cl": 2.78}, "neighbours": {"Na": "6 Cl (2 at 2.78 and 4 at 2.79 Å) [NaCl₆ octahedron, angles 77 to 103°]", "Ni": "6 Cl at 2.46 Å [NiCl₆ octahedron]", "Cl1": "6 Na at 2.78 Å", "Cl2": "1 Ni at 2.46 Å and 4 Na at 2.79 Å"}, "shortest_distances_of_other_pairs_Å": {"Na–Na": 3.93, "Na–Ni": 3.93}, "lowest_mixture_of_other_formulas": [{"formula": "NaCl", "space_group": "Fm-3m", "share_of_atoms": 0.8, "formation_energy_eV_per_atom": -2.086, "structure_is_from": "the Materials Project"}, {"formula": "NiCl2", "space_group": "R-3m", "share_of_atoms": 0.2, "formation_energy_eV_per_atom": -1.044, "structure_is_from": "the Materials Project"}], "energy_above_that_mixture_meV_per_atom": 6}, "structure": {"cell": {"a": 11.102}, "sites": [["Na", "24d", 0, 0.25, 0.25], ["Ni", "4a", 0, 0, 0], ["Cl", "8c", 0.25, 0.25, 0.25], ["Cl", "24e", 0.2215, 0, 0]], "relaxed_in": "r²SCAN+U (U = 2.4 eV on Ni)", "before_relaxation": {"source": "a calculated one, made by putting other elements into a structure from the Materials Project or the Crystallography Open Database and relaxing it with the learned potential PET-OMat", "space_group": "Fm-3m", "cell": {"a": 11.248}, "sites": [["Na", "24d", 0, 0.25, 0.25], ["Ni", "4a", 0, 0, 0], ["Cl", "8c", 0.25, 0.25, 0.25], ["Cl", "24e", 0.2186, 0, 0]]}}, "notes_on_the_results": {"notes": ["Through its 6 Cl, Na shares edges with 8 Na and 2 Ni, and corners with 6 Na (Na–Cl–Na 167 to 180°). Through its 6 Cl, Ni shares edges with 12 Na.", "The relaxed crystal is itself among the listed phases, one built by analogy with a form of Na₆MnCl₈.", "The spins lie 7.9 Å or more apart and hardly couple, so they would be paramagnetic at all but the lowest temperatures.", "Occupations of the d shells' natural orbitals, out of 1 for each spin, with U = 2.4 eV on Ni: Ni, majority 1.00 × 5 and minority 1.00 × 3, 0.16 × 2."]}, "run_times": {"relaxation_and_ground_state": ["The learned potential PET-OMat, first guess at the structure, which DFT may not use (15 atoms): 7 s on 4 vCPUs (AMD EPYC).", "r²SCAN+U single point, 8 runs: from 7 s (15 atoms, 16 k-points, light settings) to 29 s (30 atoms, 16 k-points, spin-polarised, light settings) on 4 vCPUs (Intel Xeon), summing to 2.2 min.", "r²SCAN+U single point (30 atoms, 64 k-points, spin-polarised): 23 s on 16 vCPUs (Intel Xeon).", "r²SCAN+U relaxation (15 atoms, 3×3×3 k-mesh, spin-polarised, 5 steps): 25 s on 4 vCPUs (Intel Xeon).", "r²SCAN+U single point with band energies, 2 runs (30 atoms, 64 k-points, spin-polarised): 14 s (bands at 12 k-points) and 52 s (bands at 26 k-points) on 16 vCPUs.", "Together these used 35 vCPU-minutes."]}}